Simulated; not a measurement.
{"formula": "Cu5MnF12", "space_group": "C2/m", "property": "relaxed structure and formation energy", "method": {"name": "r²SCAN+U (U = 1.7 eV on Mn)", "program": "dft", "known_error": "On oxides and halides with a U in our tests, it missed measured formation enthalpies by 0.03 eV per atom and volumes by 1% on average. Its competing phases and elements may have used any of our builds. Put on one zero, their energies agreed within 0.13 meV per atom in nine of ten, but about one magnetic run in fifty ended in another state."}, "notes": ["A learned potential took the relaxation's first steps, and DFT finished it. No distortion of lower symmetry was looked for, except any that an order of spins or orbitals brings, so the crystal may be unstable against one.", "The hull is built from a list of measured and predicted phases of these elements, in the same method. Most of those were relaxed by a learned potential and then loosely by DFT, which in a few left the potential's cell as it was.", "The energies of the metals with a U, and of O₂, F₂ and Cl₂, each have a shift that is fitted to measured formation enthalpies.", "In our tests on fluorides of Cr and Co, the method favoured the metal's higher valence by about 0.2 eV per metal atom, which bears on the energy above the hull.", "A label such as Cu1 counts that element's sites, in the structure's order.", "The formation energy is relative to fcc Cu, Mn's fitted energy and F₂'s fitted energy.", "Our list of phases has no other structure of this formula, so none was compared.", "r²SCAN+U can choose the wrong magnetic order, or give one to a crystal that really has none."], "caution": "Some of these results are doubtful; see the notes after them.", "values": {"formation_energy_eV_per_atom": -2.021, "energy_above_hull_meV_per_atom": 13, "band_gap_eV": 0.24, "density_g_per_cm3": 4.78, "volume_Å3_per_atom": 11.59, "magnetic_order": "antiferromagnetic", "kind_of_order_is_decided_in_this_method": true, "net_moment_μB_per_formula_unit": 0.0, "dimensions_of_bonding": 3, "is_polar": false, "nearest_neighbours_Å": {"Cu–F": 1.89, "Mn–F": 2.01}, "neighbours": {"Cu1 and Cu2": "6 F (4 at 1.90 to 1.94 and 2 at 2.30 to 2.37 Å) [CuF₆ octahedron, uneven bonds, angles 75 to 105°]", "Cu3": "6 F (2 at 1.89, 2 at 2.10 and 2 at 2.12 Å) [CuF₆ octahedron, uneven bonds, angles 77 to 102°]", "Mn": "6 F (2 at 2.01 and 4 at 2.13 Å) [MnF₆ octahedron, angles 76 to 104°]", "F1": "3 Cu (1 at 1.90 and 2 at 2.10 Å)", "F2": "2 Cu at 1.92 and 2.30 Å and 1 Mn at 2.01 Å", "F3 and F4": "3 Cu (2 at 1.89 to 1.94 and 1 at 2.33 to 2.37 Å, the nearest two 132 to 133° apart)", "F5": "2 Cu at 1.91 and 2.12 Å and 1 Mn at 2.13 Å"}, "shortest_distances_of_other_pairs_Å": {"Cu–Cu": 3.24, "Cu–Mn": 3.33}, "lowest_mixture_of_other_formulas": [{"formula": "CuF2", "space_group": "P2_1/c", "share_of_atoms": 0.667, "formation_energy_eV_per_atom": -1.847, "structure_is_from": "the Materials Project"}, {"formula": "CuMnF4", "space_group": "P2_1/c", "share_of_atoms": 0.333, "formation_energy_eV_per_atom": -2.407, "structure_is_by_analogy": true}], "energy_above_that_mixture_meV_per_atom": 13}, "structure": {"cell": {"a": 6.555, "b": 6.452, "c": 9.903, "beta": 95.07}, "sites": [["Cu", "2a", 0, 0, 0], ["Cu", "4i", 0.0104, 0, 0.67], ["Cu", "4i", 0.4965, 0, 0.1636], ["Mn", "2d", 0, 0.5, 0.5], ["F", "4g", 0, 0.2938, 0], ["F", "4i", 0.1926, 0, 0.4816], ["F", "4i", 0.2077, 0, 0.1516], ["F", "4i", 0.2135, 0, 0.8235], ["F", "8j", 0.0037, 0.2958, 0.6691]], "relaxed_in": "r²SCAN+U (U = 1.7 eV on Mn)", "before_relaxation": {"source": "a guess, made by putting other elements into another crystal's structure, and relaxing or resizing it with learned potentials", "space_group": "C2/m", "cell": {"a": 6.565, "b": 6.436, "c": 9.831, "beta": 95.39}, "sites": [["Cu", "2a", 0, 0, 0], ["Cu", "4i", 0.008, 0, 0.669], ["Cu", "4i", 0.4954, 0, 0.1639], ["Mn", "2d", 0, 0.5, 0.5], ["F", "4g", 0, 0.294, 0], ["F", "4i", 0.199, 0, 0.4848], ["F", "4i", 0.2059, 0, 0.1549], ["F", "4i", 0.215, 0, 0.8219], ["F", "8j", 0.0047, 0.2963, 0.6645]]}}, "notes_on_the_results": {"notes": ["Through its 6 F, Cu1 shares edges with 2 Cu, and corners with 8 Cu (Cu–F–Cu 128 to 133°). Through its 6 F, Cu2 shares edges with 2 Cu, and corners with 4 Cu (Cu–F–Cu 128 to 132°) and 4 Mn. Through its 6 F, Cu3 shares edges with 1 Cu and 1 Mn, and corners with 8 Cu (Cu–F–Cu 128 to 133°). Through its 6 F, Mn shares edges with 2 Cu, and corners with 8 Cu.", "The relaxed crystal is itself among the listed phases, one built by analogy with a form of LiCu₅F₁₂.", "In its magnetic order, a distortion shifts atoms by up to 0.01 Å, which is averaged out in the structure that is given. Before that averaging, half of Cu2 has 6 F (4 at 1.91 to 1.93 and 2 at 2.30 to 2.38 Å) and half has 6 F (4 at 1.91 to 1.93 and 2 at 2.30 to 2.35 Å).", "Occupations of the d shells' natural orbitals, out of 1 for each spin, with U = 1.7 eV on Mn: Mn, majority 1.00 × 2, 0.99 × 2, 0.93 and minority 0.09, 0.07, 0.03 × 2, 0.02.", "The electrons with a U may settle in several states, and this is the lowest that a search found in this cell.", "Whether the band gap is direct is left open, since the calculated cell, of 36 atoms, is nearly 6 copies of a smaller one, whose bands it folds together.", "The crystal has moments on Cu, which has no U, and in our tests on such compounds so narrow a gap in r²SCAN+U was typically a seventh of HSE06's."]}, "run_times": {"relaxation_and_ground_state": ["The learned potential PET-OMat, first guess at the structure, which DFT may not use (18 atoms): 9 s on 4 vCPUs (AMD EPYC).", "r²SCAN+U single point, 4 runs (spin-polarised): from 20 s (18 atoms, 48 k-points) to 34 s (36 atoms, 15 k-points, light settings) on 4 vCPUs (AMD EPYC), summing to 1.8 min.", "r²SCAN+U single point, 23 runs (spin-polarised): from 8 s (18 atoms, 96 k-points, light settings) to 80 s (72 atoms, 32 k-points, light settings) on 16 vCPUs (AMD EPYC), summing to 13 min.", "r²SCAN+U search for the lowest filling of the orbitals, 2 runs (spin-polarised, light settings): 52 s (18 atoms, 16 k-points) and 1.7 min (36 atoms, 15 k-points) on 4 vCPUs (AMD EPYC).", "r²SCAN+U relaxation, 3 runs (spin-polarised): from 23 s (18 atoms, 96 k-points, 6 steps) to 52 s (36 atoms, 48 k-points, 6 steps) on 16 vCPUs (AMD EPYC), summing to 2.0 min.", "r²SCAN+U single point (36 atoms, 64 k-points, spin-polarised, light settings): 41 s on 16 vCPUs (AMD EPYC).", "r²SCAN+U single point with band energies, 2 runs (36 atoms, 100 k-points, spin-polarised): 43 s (bands at 12 k-points) and 2.0 min (bands at 86 k-points) on 16 vCPUs (AMD EPYC).", "Together these used 5.1 vCPU-hours."]}}